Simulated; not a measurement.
{"material": "amorphous SiO₂/largely crystalline HfO₂ with an oxide layer of 50% Dy and 50% Ta", "family": "dipole layers between amorphous silica and largely crystalline hafnia", "design": {"dopant": "Ta", "codopant": "Dy", "share": 50}, "added_cations_1e14_per_cm2": {"Dy": 3.63, "Ta": 3.63}, "method": "Learned potentials made this structure. NEP89 quenched the two films, and PET-MAD relaxed them, and then, with every mass set to 25 u, melted the middle of the stack at 5000 K, held it at 3200 K for 4.5 ps, cooled it to 1400 K in 9 ps and then to 100 K, and relaxed it. r²SCAN in our DFT code at 500 eV (PAW, Γ point, dipole correction) then relaxed it for up to 12 steps, towards 0.12 eV/Å. Atoms tagged 0 stayed where the potentials put them, and those tagged 2 moved as one body. The undoped stacks' and crystalline oxides' values were calculated beforehand in our DFT code, with the same PAW files. A threshold shift is the vacuum step of a blank, which is the same stack with a layer of HfO₂, less this stack's. The learned potential is poor for open 4f shells, so it melted Y in place of Dy, and only the DFT relaxation tells the two apart. There Dy is trivalent, with its 4f electrons held in the core, so their levels are left out of the gap.", "check_against_measurements": "This method missed its check: for six elements, differences between mean shifts were 0.32 V off, where 0.25 was allowed and predicting no change gives 0.44. That supports a large change's direction, and not its size. The other quantities are unchecked. Measured with Dy alone, in other stacks: about −0.25 V from a 1 nm cap, of which an unknown share reached the interface (Van Elshocht et al., Journal of Vacuum Science and Technology B 27, 209, 2009).", "limits": "There is no silicon channel, gate metal or fixed charge, and the layer was put at the interface by hand. The potentials have no explicit long-range electrostatics. PET-MAD's energies favour large dipoles more than r²SCAN's do, so it probably exaggerates differences between layers. The slab's free faces can set its gap. The melt's height is fixed by an assumed volume for each oxide, which the added thickness mostly repeats.", "note": "This is one small glass. Its step scatters from glass to glass by 0.6 to 1.2 V, depending on the layer, so only the mean of many is a prediction. A state's shares are as our DFT code divides it among the atoms, and another division would give other shares.", "caution": "Some of these results are doubtful; see the notes after them.", "zero_of_the_shifts": "The blank only adds HfO₂ to HfO₂, which should shift nothing, yet its vacuum step lies 0.26 ± 0.05 V from that of the stack with no layer, for an unknown cause. So the zero of these shifts is unsure by about that much, and those from the blank were mostly more negative than the measured ones. This layer's mean shift is negative from the blank and positive from the stack with no layer, so the calculation doesn't show which way it moves a threshold.", "threshold_shift_of_all_cells_V": {"mean": -0.116, "standard_error": 0.074, "cells": 128, "mean_from_the_stack_with_no_layer": 0.149}, "r2SCAN": {"vacuum_step_hafnia_less_silica_eV": -1.006, "slab_gap_eV": 4.063, "highest_filled_state_shares": {"O": 0.95, "Si": 0.0, "Hf": 0.03, "Ta": 0.0, "Dy": 0.01}, "lowest_empty_state_shares": {"O": 0.38, "Si": 0.0, "Hf": 0.54, "Ta": 0.08, "Dy": 0.0}, "threshold_shift_V": -0.422, "largest_force_left_eV_per_angstrom": 0.113, "dopants": {"Dy": {"effective_coordination_number": 5.07, "oxygen_bond_angstrom": 2.247, "share_of_its_oxygens_on_Si": 0.33, "share_of_its_oxygens_on_Hf": 0.56}, "Ta": {"effective_coordination_number": 4.8, "oxygen_bond_angstrom": 1.929, "share_of_its_oxygens_on_Si": 0.11, "share_of_its_oxygens_on_Hf": 0.67}}, "Si_O_Si_bridges": 44, "oxygens_on_one_Si": 8, "O_O_bonds": 0}, "structure_from_the_learned_potentials": {"cell_angstrom": [10.5, 10.5, 30.0], "elements": "O Si Si Si O O O Si O O O Si Si O Si O Si Si Si O Si O O Si O O O Si Si O O O O O Si O O Si O O Si O O O O Si O O Si O O O O Si O Si O O O Si Si O O Si O O O O O O O O O O O O O O O Hf O O O Hf O O O Hf O O Hf O Hf O O O O Hf O O O Hf O O Hf O O Hf Hf Hf O O O Hf O Hf O O O O O Hf Hf Hf Hf O O O Hf Hf O O Hf O O O Hf Hf Hf O Hf O O O O O O O O O O Ta O Dy Dy O Ta Ta O O O Dy O Ta O Dy O O", "tags": "001111000001101110010001101001100011101001111100110101001111100011011110122121111112121212212111211222211221211221212212121221111222122211212221111111111111111111111111", "positions_angstrom": [[3.377, 3.662, 6.138], [4.443, 4.417, 7.122], [7.16, 6.555, 9.298], [0.151, 3.34, 16.645], [7.744, 6.777, 12.446], [2.083, 8.917, 12.084], [4.053, 10.207, 8.587], [3.452, 9.07, 7.584], [10.32, 10.194, 5.952], [0.429, 7.787, 7.235], [9.6, 4.135, 7.45], [4.344, 1.025, 12.69], [4.737, 10.206, 10.042], [0.727, 4.237, 5.494], [6.55, 2.621, 11.726], [4.114, 0.836, 11.062], [1.012, 7.758, 11.663], [1.226, 7.245, 8.583], [0.24, 4.218, 8.568], [3.175, 5.305, 14.118], [5.361, 7.169, 7.066], [0.87, 9.965, 8.407], [9.397, 2.346, 5.461], [8.487, 7.941, 11.593], [0.763, 1.252, 10.257], [4.699, 8.564, 6.68], [6.587, 5.588, 10.465], [9.644, 3.925, 5.863], [10.428, 0.563, 9.082], [1.643, 6.394, 12.371], [9.046, 10.434, 9.66], [4.219, 6.012, 6.999], [7.773, 5.666, 8.094], [6.551, 6.678, 6.074], [0.92, 2.73, 10.897], [5.856, 1.692, 12.869], [10.412, 3.71, 10.041], [0.819, 9.331, 6.906], [7.674, 1.639, 11.075], [2.749, 7.837, 8.422], [1.814, 3.294, 6.341], [8.281, 7.501, 10.012], [0.568, 1.884, 17.11], [7.577, 3.877, 12.209], [6.575, 0.798, 16.004], [3.263, 5.938, 12.612], [6.019, 4.172, 6.729], [0.948, 5.666, 8.68], [7.725, 0.088, 10.572], [6.324, 10.393, 9.786], [9.992, 1.498, 7.828], [0.827, 7.726, 10.07], [1.41, 1.772, 5.931], [3.906, 3.898, 10.296], [2.364, 9.515, 6.456], [7.235, 5.285, 6.584], [4.31, 9.955, 13.221], [2.494, 3.142, 10.7], [10.002, 8.028, 12.16], [6.875, 5.457, 12.061], [3.706, 8.791, 12.268], [4.112, 3.984, 8.647], [5.928, 7.349, 8.594], [10.37, 1.303, 6.247], [5.315, 3.212, 10.834], [0.216, 2.752, 12.35], [1.483, 3.366, 7.939], [7.83, 9.432, 11.724], [4.028, 7.36, 12.924], [0.32, 3.381, 14.985], [3.704, 5.275, 11.182], [8.346, 4.826, 5.468], [6.949, 4.335, 18.395], [3.368, 5.304, 22.722], [10.367, 0.053, 22.718], [8.423, 1.438, 20.879], [6.867, 7.831, 22.531], [4.72, 6.292, 17.064], [1.414, 9.528, 16.667], [3.264, 8.326, 20.512], [5.177, 6.826, 20.835], [0.201, 1.39, 19.668], [5.105, 9.373, 20.385], [10.368, 3.83, 24.107], [1.506, 6.683, 20.661], [8.616, 2.536, 24.479], [0.004, 4.7, 19.248], [1.618, 1.167, 23.001], [1.706, 6.94, 16.982], [5.117, 7.789, 24.487], [3.368, 3.829, 24.104], [1.532, 9.25, 20.97], [5.119, 1.166, 23.001], [8.696, 6.704, 20.816], [3.314, 4.512, 18.935], [8.421, 4.017, 20.485], [3.366, 2.578, 22.518], [7.354, 2.821, 16.841], [5.174, 1.55, 20.826], [1.621, 4.976, 24.538], [3.368, 0.051, 22.715], [8.618, 6.422, 23.018], [1.617, 2.536, 24.472], [3.465, 1.842, 13.719], [1.7, 5.702, 18.647], [8.618, 10.233, 24.535], [10.368, 5.306, 22.726], [6.862, 8.251, 20.386], [10.367, 9.086, 24.114], [1.592, 0.56, 18.195], [3.387, 0.971, 17.186], [5.118, 2.535, 24.473], [10.36, 2.582, 22.52], [8.59, 5.519, 19.113], [5.118, 4.975, 24.537], [10.467, 8.142, 20.446], [10.359, 7.833, 22.532], [8.615, 7.79, 24.493], [10.353, 7.422, 15.285], [6.866, 2.579, 22.519], [5.715, 3.644, 15.893], [8.617, 1.169, 23.004], [6.767, 2.787, 20.097], [5.12, 6.418, 23.015], [6.869, 3.828, 24.106], [8.722, 9.308, 20.777], [5.796, 2.004, 18.372], [1.652, 3.636, 20.954], [4.618, 0.458, 19.019], [3.368, 9.084, 24.11], [6.87, 5.304, 22.723], [1.619, 10.232, 24.532], [10.311, 3.134, 20.515], [5.117, 10.231, 24.533], [1.615, 7.79, 24.485], [8.62, 4.977, 24.539], [5.128, 5.718, 19.008], [3.495, 3.154, 20.48], [6.868, 9.084, 24.113], [7.413, 9.674, 18.75], [1.618, 6.419, 23.015], [6.869, 0.051, 22.718], [3.365, 7.829, 22.53], [6.932, 6.879, 18.901], [8.193, 2.779, 14.863], [2.892, 1.499, 19.594], [3.41, 7.048, 18.981], [8.822, 9.215, 16.599], [9.161, 3.896, 17.059], [1.251, 4.501, 16.944], [6.261, 8.178, 15.588], [10.489, 8.296, 16.878], [9.592, 5.23, 13.719], [5.328, 5.687, 15.143], [3.501, 8.275, 17.107], [10.071, 7.109, 18.49], [6.895, 9.52, 16.654], [8.942, 0.267, 19.407], [8.276, 1.684, 18.338], [2.964, 9.546, 18.857], [5.331, 4.158, 20.459], [1.044, 5.662, 14.965], [5.228, 9.528, 17.621], [9.425, 3.46, 13.65], [10.443, 9.628, 18.778], [4.522, 1.826, 15.639], [5.668, 5.301, 13.051], [4.448, 8.814, 10.824]]}, "structure_after_r2SCAN": {"cell_angstrom": [10.5, 10.5, 30.0], "elements": "O Si Si Si O O O Si O O O Si Si O Si O Si Si Si O Si O O Si O O O Si Si O O O O O Si O O Si O O Si O O O O Si O O Si O O O O Si O Si O O O Si Si O O Si O O O O O O O O O O O O O O O Hf O O O Hf O O O Hf O O Hf O Hf O O O O Hf O O O Hf O O Hf O O Hf Hf Hf O O O Hf O Hf O O O O O Hf Hf Hf Hf O O O Hf Hf O O Hf O O O Hf Hf Hf O Hf O O O O O O O O O O Ta O Dy Dy O Ta Ta O O O Dy O Ta O Dy O O", "tags": "001111000001101110010001101001100011101001111100110101001111100011011110122121111112121212212111211222211221211221212212121221111222122211212221111111111111111111111111", "positions_angstrom": [[3.377, 3.662, 6.138], [4.443, 4.417, 7.122], [7.158, 6.558, 9.29], [-0.076, 3.281, 16.499], [7.674, 6.771, 12.431], [2.056, 8.918, 12.047], [4.053, 10.207, 8.587], [3.452, 9.07, 7.584], [10.32, 10.194, 5.952], [0.429, 7.787, 7.235], [9.6, 4.135, 7.45], [4.305, 1.007, 12.651], [4.753, 10.173, 10.029], [0.727, 4.237, 5.494], [6.494, 2.61, 11.711], [4.136, 0.818, 11.02], [0.971, 7.77, 11.634], [1.226, 7.245, 8.583], [0.24, 4.218, 8.568], [3.08, 5.274, 14.051], [5.361, 7.169, 7.066], [0.87, 9.965, 8.407], [9.397, 2.346, 5.461], [8.448, 7.931, 11.6], [0.804, 1.226, 10.229], [4.699, 8.564, 6.68], [6.564, 5.58, 10.424], [9.644, 3.925, 5.863], [10.428, 0.563, 9.082], [1.588, 6.398, 12.315], [9.05, 10.447, 9.673], [4.219, 6.012, 6.999], [7.773, 5.666, 8.094], [6.551, 6.678, 6.074], [0.939, 2.694, 10.876], [5.794, 1.704, 12.855], [10.421, 3.684, 10.034], [0.819, 9.331, 6.906], [7.627, 1.62, 11.081], [2.749, 7.837, 8.422], [1.814, 3.294, 6.341], [8.273, 7.499, 10.012], [0.236, 1.794, 16.936], [7.521, 3.875, 12.148], [6.342, 0.75, 15.76], [3.198, 5.926, 12.567], [6.019, 4.172, 6.729], [0.948, 5.666, 8.68], [7.717, 0.075, 10.569], [6.338, 10.342, 9.757], [9.992, 1.498, 7.828], [0.786, 7.749, 10.044], [1.41, 1.772, 5.931], [3.886, 3.899, 10.282], [2.364, 9.515, 6.456], [7.235, 5.285, 6.584], [4.286, 9.938, 13.181], [2.5, 3.116, 10.696], [9.967, 8.03, 12.144], [6.818, 5.449, 12.019], [3.676, 8.774, 12.238], [4.112, 3.984, 8.647], [5.928, 7.349, 8.594], [10.37, 1.303, 6.247], [5.287, 3.208, 10.801], [0.213, 2.64, 12.308], [1.483, 3.366, 7.939], [7.809, 9.429, 11.727], [3.962, 7.343, 12.913], [0.175, 3.357, 14.858], [3.645, 5.287, 11.128], [8.346, 4.826, 5.468], [6.691, 4.25, 18.192], [3.072, 5.206, 22.489], [10.071, -0.046, 22.486], [8.103, 1.342, 20.641], [6.57, 7.733, 22.299], [4.406, 6.231, 16.898], [1.152, 9.43, 16.463], [2.976, 8.272, 20.305], [4.892, 6.74, 20.617], [-0.098, 1.307, 19.481], [4.838, 9.285, 20.132], [10.072, 3.732, 23.875], [1.212, 6.612, 20.451], [8.32, 2.438, 24.246], [-0.277, 4.648, 19.066], [1.321, 1.068, 22.769], [1.428, 6.849, 16.798], [4.82, 7.69, 24.254], [3.072, 3.73, 23.872], [1.23, 9.18, 20.736], [4.823, 1.067, 22.769], [8.396, 6.63, 20.594], [3.052, 4.439, 18.745], [8.136, 3.929, 20.275], [3.07, 2.479, 22.286], [7.175, 2.772, 16.593], [4.888, 1.466, 20.587], [1.325, 4.878, 24.306], [3.071, -0.048, 22.483], [8.321, 6.324, 22.786], [1.32, 2.438, 24.24], [3.355, 1.813, 13.614], [1.441, 5.628, 18.484], [8.322, 10.134, 24.303], [10.072, 5.208, 22.493], [6.584, 8.157, 20.164], [10.07, 8.987, 23.882], [1.3, 0.479, 18.003], [3.062, 0.95, 17.012], [4.821, 2.436, 24.241], [10.064, 2.483, 22.288], [8.309, 5.428, 18.903], [4.822, 4.877, 24.304], [10.168, 8.065, 20.227], [10.062, 7.734, 22.3], [8.318, 7.691, 24.261], [10.061, 7.276, 15.115], [6.57, 2.481, 22.286], [5.58, 3.661, 15.705], [8.321, 1.071, 22.772], [6.478, 2.711, 19.862], [4.823, 6.319, 22.782], [6.573, 3.73, 23.874], [8.425, 9.23, 20.543], [5.488, 1.938, 18.112], [1.371, 3.582, 20.731], [4.33, 0.393, 18.791], [3.071, 8.986, 23.878], [6.573, 5.206, 22.491], [1.322, 10.133, 24.3], [10.03, 3.07, 20.308], [4.82, 10.133, 24.301], [1.318, 7.691, 24.253], [8.323, 4.879, 24.307], [4.844, 5.639, 18.817], [3.208, 3.067, 20.27], [6.571, 8.985, 23.88], [7.126, 9.575, 18.49], [1.321, 6.32, 22.783], [6.572, -0.047, 22.486], [3.069, 7.731, 22.298], [6.644, 6.8, 18.675], [8.089, 2.72, 14.675], [2.587, 1.413, 19.411], [3.121, 6.982, 18.796], [8.584, 9.203, 16.367], [8.94, 3.886, 16.877], [1.059, 4.389, 16.83], [6.098, 8.03, 15.434], [10.208, 8.214, 16.666], [9.582, 5.154, 13.462], [5.254, 5.764, 15.038], [3.205, 8.196, 16.925], [9.764, 7.047, 18.27], [6.648, 9.477, 16.436], [8.657, 0.193, 19.179], [7.999, 1.593, 18.083], [2.695, 9.481, 18.642], [5.052, 4.071, 20.256], [0.909, 5.586, 14.856], [4.928, 9.53, 17.31], [9.343, 3.394, 13.467], [10.152, 9.551, 18.557], [4.312, 1.852, 15.581], [5.569, 5.266, 12.943], [4.44, 8.784, 10.805]]}, "notes_on_the_results": {"known_limit": "Where our DFT code holds a lanthanide's 4f shell in the core, it uses pslibrary's PAW files with an added f projector. That projector was set by agreement with VASP, so a repeat in VASP isn't wholly independent. "}, "run_times": ["melt and quench of 2 cells with the learned potential PET-MAD, 64 runs (168 atoms): 2,017 to 6,355 s each on 4 vCPUs (AMD EPYC, Intel Xeon).", "r²SCAN relaxation in our DFT code, 128 runs (168 atoms): 111 to 1,017 s each on 16 vCPUs (AMD EPYC, Intel Xeon).", "HSE06 single point in our DFT code, 4 runs (168 atoms): 610 to 1,222 s each on 16 vCPUs (AMD EPYC, Intel Xeon)."]}